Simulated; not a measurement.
{"formula": "BaGa2Se2S2", "space_group": "Cccm", "property": "phonon spectrum", "method": {"name": "harmonic phonons by finite displacements in r²SCAN+rVV10", "program": "The DFT code for the forces and phonopy 4.13 for the interpolation, with our own scripts for the force constants and sums", "known_error": "In our tests of r²SCAN on insulators without moments, the highest optical frequency at Γ, without any longitudinal shift, was typically 1.3% from the measured one (91 crystals) and the entropy at 298 K 1.2% (62), with nine in ten within about 6 and 4%, but one soft polar mode was 30% too low."}, "notes": ["The force constants are from frozen waves at 6 distinct wavevectors, on a superlattice that is at least 12 Å across.", "The LO–TO splitting is from Born charges and ε∞ found by perturbation theory with r²SCAN.", "The sums over the modes are given whether or not the crystal survives to each temperature, and leave out anharmonicity and thermal expansion.", "An instability between the calculated wavevectors could be missed, as could a weak one to a uniform strain.", "The Debye temperature is that of a Debye spectrum with the same mean frequency, and can lie far from the usual one, which rests on the sound waves.", "The dispersion's lines are in the reciprocal axes of the conventional cell, and run from Γ up to the wave that doubles the primitive cell. A point with * is interpolated, which is least sure for the lowest branches, and can make a real mode imaginary. At ζ = 0 the longitudinal modes have their shift for that direction.", "Wavevectors q are in the reciprocal axes of the conventional cell. After ≡ comes the shortest equivalent one.", "The remaining notes are on the crystal's structure and ground state.", "The gap in r²SCAN+rVV10 is typically 20 to 30% too narrow, by our tests."], "values": {"has_imaginary_modes": false, "highest_frequency_cm-1": 371, "optical_frequencies_at_gamma_cm-1": [34, 48, 48, 63, 70, 70, 85, 92, 97, 98, 100, 102, 107, 113, 119, 133, 145, 163, 168, 173, 175, 180, 182, 202, 203, 211, 213, 255, 255, 262, 262, 284, 287, 293, 294, 338, 366, 371, 371], "frequencies_at_zone_boundary_cm-1": {"q = (0, 0, 1/2)": [22, 22, 28, 28, 48, 48, 59, 59, 77, 77, 95, 95, 101, 101, 109, 109, 110, 110, 151, 151, 165, 165, 174, 174, 181, 181, 202, 202, 212, 212, 255, 255, 262, 262, 285, 285, 294, 294, 366, 366, 371, 371], "q = (1/2, 1/2, 0)": [42, 42, 43, 59, 67, 74, 76, 79, 80, 82, 89, 96, 96, 100, 113, 120, 123, 124, 124, 133, 135, 143, 165, 166, 183, 186, 206, 209, 231, 237, 241, 241, 263, 273, 288, 289, 323, 329, 348, 351, 361, 365], "q = (1/2, 1/2, 1/2)": [44, 47, 54, 59, 65, 66, 74, 76, 79, 84, 91, 92, 98, 101, 114, 120, 121, 123, 129, 133, 135, 142, 165, 166, 183, 186, 206, 209, 231, 237, 240, 241, 263, 273, 288, 289, 321, 325, 350, 356, 360, 363], "q = (1, 0, 0) ≡ (0, 1, 0)": [46, 49, 51, 54, 61, 61, 63, 68, 73, 89, 90, 96, 99, 99, 100, 109, 110, 130, 131, 139, 164, 171, 172, 174, 175, 179, 206, 208, 208, 209, 264, 265, 279, 285, 288, 290, 295, 297, 338, 360, 365, 368], "q = (1, 0, 1/2) ≡ (0, 1, 1/2)": [52, 52, 52, 52, 60, 60, 63, 63, 85, 85, 90, 90, 97, 97, 103, 103, 123, 123, 136, 136, 166, 166, 173, 173, 178, 178, 207, 207, 208, 208, 265, 265, 282, 282, 288, 288, 296, 296, 350, 350, 368, 368]}, "dispersion_cm-1": {"(ζ, 0, 0)": {"ζ = 0": [0, 0, 0, 34, 48, 48, 63, 70, 74, 85, 92, 97, 98, 100, 102, 107, 113, 119, 133, 145, 163, 168, 173, 175, 181, 182, 203, 211, 211, 213, 255, 255, 262, 262, 284, 293, 294, 338, 345, 366, 371, 371], "ζ = 1/2*": [41, 43, 54, 56, 58, 71, 76, 84, 84, 85, 88, 92, 96, 99, 114, 116, 121, 123, 130, 135, 135, 143, 165, 166, 183, 185, 207, 208, 234, 237, 239, 239, 267, 269, 288, 289, 322, 332, 349, 350, 361, 364], "ζ = 1": [46, 49, 51, 54, 61, 61, 63, 68, 73, 89, 90, 96, 99, 99, 100, 109, 110, 130, 131, 139, 164, 171, 172, 174, 175, 179, 206, 208, 208, 209, 264, 265, 279, 285, 288, 290, 295, 297, 338, 360, 365, 368]}, "(0, ζ, 0)": {"ζ = 0": [0, 0, 0, 34, 48, 48, 63, 70, 70, 92, 94, 97, 98, 100, 102, 107, 113, 119, 133, 145, 163, 168, 173, 175, 180, 192, 202, 203, 211, 213, 255, 262, 262, 284, 287, 288, 293, 295, 338, 366, 371, 371], "ζ = 1/2*": [30, 33, 42, 48, 50, 56, 57, 68, 86, 89, 91, 95, 96, 98, 99, 109, 111, 124, 131, 143, 163, 171, 171, 173, 182, 186, 204, 204, 211, 212, 263, 264, 269, 284, 288, 288, 294, 296, 338, 363, 368, 370], "ζ = 1": [46, 49, 51, 54, 61, 61, 63, 68, 73, 89, 90, 96, 99, 99, 100, 109, 110, 130, 131, 139, 164, 171, 172, 174, 175, 179, 206, 208, 208, 209, 264, 265, 279, 285, 288, 290, 295, 297, 338, 360, 365, 368]}, "(0, 0, ζ)": {"ζ = 0": [0, 0, 0, 34, 48, 48, 63, 70, 70, 85, 92, 97, 98, 100, 107, 107, 113, 119, 133, 161, 163, 168, 173, 175, 180, 182, 202, 203, 211, 213, 255, 255, 262, 262, 284, 287, 293, 294, 366, 366, 371, 371], "ζ = 1/4*": [12, 14, 25, 31, 41, 51, 64, 65, 70, 83, 93, 97, 98, 101, 108, 108, 112, 114, 140, 158, 163, 167, 174, 175, 181, 182, 202, 203, 212, 213, 255, 255, 262, 262, 285, 286, 293, 294, 366, 366, 371, 371], "ζ = 1/2": [22, 22, 28, 28, 48, 48, 59, 59, 77, 77, 95, 95, 101, 101, 109, 109, 110, 110, 151, 151, 165, 165, 174, 174, 181, 181, 202, 202, 212, 212, 255, 255, 262, 262, 285, 285, 294, 294, 366, 366, 371, 371]}}, "density_of_states": {"bin_width_cm-1": 20, "percent_of_modes": [0, 2, 9, 9, 14, 7, 6, 3, 8, 4, 7, 3, 3, 5, 6, 2, 2, 4, 5]}, "mean_frequency_cm-1": 173, "mean_frequency_by_element_cm-1": {"Ba": 81, "Ga": 181, "Se": 146, "S": 237}, "debye_temperature_of_the_mean_frequency_K": 332, "widest_gap_cm-1": 10, "branch_groups": [{"branches": 26, "range_cm-1": [0, 192], "kinetic_energy_percent": {"Se": 32, "Ga": 24, "Ba": 23, "S": 21}}, {"branches": 16, "range_cm-1": [202, 371], "kinetic_energy_percent": {"S": 41, "Ga": 35, "Se": 23}}], "zero_point_energy_meV_per_atom": 32.2, "vibrational_free_energy_meV_per_atom": {"50 K": 31, "100 K": 27, "200 K": 6, "298 K": -26, "600 K": -165, "1000 K": -408}, "vibrational_entropy_J_per_K_mol_atoms": {"50 K": 5.0, "100 K": 13.2, "200 K": 26.2, "298 K": 35.2, "600 K": 51.9, "1000 K": 64.5}, "isochoric_heat_capacity_J_per_K_mol_atoms": {"50 K": 8.3, "100 K": 15.5, "200 K": 21.4, "298 K": 23.2, "600 K": 24.5, "1000 K": 24.8}, "isochoric_specific_heat_at_298_K_J_per_g_K": 0.325, "mean_on_site_force_constant_N_per_m": {"Ba": 64, "Ga": 176, "Se": 123, "S": 125}, "rms_displacement_along_one_axis_at_298_K_Å": {"Ba": 0.121, "Ga": 0.108, "Se": 0.109, "S": 0.113}, "rms_displacement_along_one_axis_at_0_K_Å": {"Ba": 0.043, "Ga": 0.045, "Se": 0.045, "S": 0.055}, "rms_displacement_by_axis_at_298_K_Å": {"Ba": {"a": 0.141, "b": 0.112, "c": 0.106}, "Ga": {"a": 0.088, "b": 0.114, "c": 0.121}, "Se": {"a": 0.101, "b": 0.101, "c": 0.124}, "S": {"a": 0.106, "b": 0.123, "c": 0.109}}}, "structure": {"cell": {"a": 6.145, "b": 11.006, "c": 11.214}, "sites": [["Ba", "4a", 0, 0, 0.25], ["Ga", "8l", 0.0077, 0.2567, 0], ["Se", "8l", 0.2431, 0.9156, 0], ["S", "8k", 0.25, 0.25, 0.1556]], "relaxed_in": "r²SCAN+rVV10", "starting_structure": "a calculated one, made by putting other elements into a structure from the Materials Project or the Crystallography Open Database and relaxing it with the learned potential PET-OMat"}, "ground_state": {"method": "r²SCAN+rVV10", "program": "dft", "energy_above_hull_meV_per_atom": 11, "magnetic_order": "none"}, "notes_on_the_results": {"notes": ["The optical frequencies at Γ are without the shift of the longitudinal modes, which takes none above the highest.", "The zone's boundary is listed only where a wave doubles the cell. The softest mode there has 38% of its kinetic energy on Ba, 29% on Se, 22% on Ga and 10% on S, and moves the atoms mostly along a. Ba moves furthest."]}, "run_times": {"this_property": ["r²SCAN+rVV10 single point, 58 runs: from 9 s (14 atoms, 64 k-points) to 31 s (28 atoms, 32 k-points) on 16 vCPUs, summing to 22 min.", "r²SCAN DFPT permittivity and Born charges with their ground state (14 atoms, 48 k-points, further k-points of its own for the field's response): 23 s on 16 vCPUs (AMD EPYC).", "phonopy, phonon spectrum and thermal properties from given force constants (14 atoms): 6 s on 4 vCPUs (Intel Xeon).", "phonopy, phonon density of states from given force constants (14 atoms): 3 s on 4 vCPUs (Intel Xeon).", "phonopy, phonon dispersion from given force constants (14 atoms): 1 s on 4 vCPUs (Intel Xeon).", "Together these used 5.9 vCPU-hours."]}}